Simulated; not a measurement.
{"formula": "MgZn2CrN4", "space_group": "Pmn2_1", "property": "relaxed structure and formation energy", "method": {"name": "r²SCAN", "program": "dft", "known_error": "On compounds other than oxides and halides in our tests, it missed measured formation enthalpies by 0.06 eV per atom and volumes by 1.6% on average. Its competing phases and elements may have used any of our builds. Put on one zero, their energies agreed within 0.13 meV per atom in nine of ten, but about one magnetic run in fifty ended in another state."}, "notes": ["A learned potential took the relaxation's first steps, and DFT finished it. No distortion of lower symmetry was looked for, except any that an order of spins or orbitals brings, so the crystal may be unstable against one.", "The hull is built from a list of measured and predicted phases of these elements, in the same method. Most of those were relaxed by a learned potential and then loosely by DFT, which in a few left the potential's cell as it was.", "In our tests the cohesive energies of 22 transition metals missed by 0.4 eV per atom on average, and a compound carries its elements' errors in proportion.", "A label such as N1 counts that element's sites, in the structure's order.", "Our list of phases has no other structure of this formula, so none was compared.", "The gap in r²SCAN is typically 20 to 30% too narrow, by our tests."], "values": {"formation_energy_eV_per_atom": -0.48, "energy_above_hull_meV_per_atom": 0, "cohesive_energy_eV_per_atom": 3.89, "band_gap_eV": 1.4, "gap_is_direct": false, "least_direct_gap_eV": 1.78, "density_g_per_cm3": 4.74, "volume_Å3_per_atom": 11.51, "magnetic_order": "none", "dimensions_of_bonding": 3, "is_polar": true, "nearest_neighbours_Å": {"Cr–N": 1.72, "Zn–N": 2.0, "Mg–N": 2.07}, "neighbours": {"Mg": "4 N (1 at 2.07, 2 at 2.08 and 1 at 2.11 Å) [MgN₄ tetrahedron, angles 107 to 118°]", "Zn": "4 N (1 at 2.00, 1 at 2.01 and 2 at 2.02 Å) [ZnN₄ tetrahedron, angles 107 to 113°]", "Cr": "4 N (1 at 1.72 and 3 at 1.75 Å) [CrN₄ tetrahedron]", "N1": "1 Cr at 1.75 Å, 2 Zn at 2.02 Å and 1 Mg at 2.11 Å", "N2": "1 Cr at 1.72 Å, 2 Zn at 2.01 Å and 1 Mg at 2.07 Å", "N3": "1 Cr at 1.75 Å, 2 Zn at 2.00 and 2.02 Å and 1 Mg at 2.08 Å"}, "shortest_distances_of_other_pairs_Å": {"Mg–Zn": 3.14, "Zn–Cr": 3.14, "Mg–Cr": 3.15, "Zn–Zn": 3.17}, "lowest_mixture_of_other_formulas": [{"formula": "Zn3CrN4", "space_group": "Pmn2_1", "share_of_atoms": 0.667, "formation_energy_eV_per_atom": -0.272, "structure_is_from": "Alexandria"}, {"formula": "Mg3CrN4", "space_group": "Pmn2_1", "share_of_atoms": 0.333, "formation_energy_eV_per_atom": -0.878, "structure_is_from": "Alexandria"}], "energy_above_that_mixture_meV_per_atom": -6}, "structure": {"cell": {"a": 6.428, "b": 5.511, "c": 5.2}, "sites": [["Mg", "2a", 0, 0.1554, 0], ["Zn", "4b", 0.2466, 0.3306, 0.4927], ["Cr", "2a", 0, 0.8231, 0.4938], ["N", "2a", 0, 0.1247, 0.5963], ["N", "2a", 0, 0.8127, 0.1623], ["N", "4b", 0.223, 0.6769, 0.6069]], "relaxed_in": "r²SCAN", "before_relaxation": {"source": "a calculated one from the Alexandria database", "space_group": "Pmn2_1", "cell": {"a": 6.492, "b": 5.572, "c": 5.268}, "sites": [["Mg", "2a", 0, 0.155, 0], ["Zn", "4b", 0.2467, 0.3307, 0.4928], ["Cr", "2a", 0, 0.8235, 0.4948], ["N", "2a", 0, 0.1248, 0.5984], ["N", "2a", 0, 0.8137, 0.1638], ["N", "4b", 0.2234, 0.6774, 0.6077]]}}, "notes_on_the_results": {"notes": ["Through its 4 N, Mg shares corners with 8 Zn and 4 Cr. Through its 4 N, Zn shares corners with 4 Mg, 4 Zn (Zn–N–Zn 103 to 108°) and 4 Cr. Through its 4 N, Cr shares corners with 4 Mg and 8 Zn.", "The formation energy is relative to hcp Mg, hcp Zn, antiferromagnetic bcc Cr and N₂ molecules.", "No moments survive from a start with parallel spins.", "The band gap is indirect, from the zone-boundary point k = (0, 0.5, 0) to the zone-boundary point k = (0.5, 0, 0.5). The least direct gap lies at a point near k = (0.5, 0.33, 0.4). Here k is in the reciprocal axes of the conventional cell."]}, "run_times": {"relaxation_and_ground_state": ["The learned potential PET-OMat, first guess at the structure, which DFT may not use (16 atoms): 8 s on 4 vCPUs (AMD EPYC).", "r²SCAN single point, 2 runs (16 atoms): 23 s (48 k-points, spin-polarised) and 25 s (200 k-points) on 4 vCPUs (AMD EPYC).", "r²SCAN relaxation (16 atoms, 48 k-points, 5 steps): 15 s on 4 vCPUs (AMD EPYC).", "r²SCAN single point with band energies (16 atoms, 48 k-points, bands at 94 k-points): 13 s on 16 vCPUs (AMD EPYC).", "r²SCAN single point with band energies (16 atoms, 48 k-points, bands at 36 k-points): 18 s on 4 vCPUs (AMD EPYC).", "Together these used 9.4 vCPU-minutes."]}}